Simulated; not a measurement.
{"formula": "MnRh6Sn", "space_group": "P4/mmm", "property": "magnetocrystalline anisotropy and orbital moments", "method": {"name": "r²SCAN with spin–orbit coupling, in the projected form, by second variation, summed by tetrahedra", "program": "dft", "known_error": "On 20 ferromagnetic metals in our tests, given their measured structures and orders, it had the measured easy direction for 16 and the anisotropy constant within a factor of two for 10, but another order can reverse its sign. r²SCAN has no unique form for spins that can tilt. On 60 random magnets with small cells, in the DFT code but with smearing, older PAW data and coarser k-meshes, the spin–orbit part in its multicollinear form, which we trust less, differed from the projected form's by a median of 21%, and had the other sign for 6. In the projected form, second variation came within 10% of self-consistent runs for 56 of the 58 of those that had both."}, "notes": ["In the calculated order, spins are opposed in half of the Mn–Mn pairs at 3.87 Å and in all at 5.48 Å. The real crystal's pattern can be another.", "The anisotropy is for 0 K, and includes the dipolar energy. We haven't tested the orbital moments against measurements.", "An element's sites are numbered as they come in the structure.", "The remaining notes are on the crystal's structure and ground state.", "r²SCAN can give a metal moments that are too large, or that the real one lacks, and can choose the wrong order."], "values": {"anisotropy_constant_MJ_per_m3": 0.1, "anisotropy_energy_meV_per_magnetic_atom": 0.075, "easy_axis": "b", "hard_axis": "c", "direction_is_clear_of_the_k_point_error": true, "orbital_moments_μB": {"spins along b": {"Mn": 0.028, "Rh3": -0.012}, "spins along a": {"Mn": 0.029, "Rh3": -0.008}}}, "structure": {"cell": {"a": 3.872, "c": 7.674}, "sites": [["Mn", "1a", 0, 0, 0], ["Rh", "1c", 0.5, 0.5, 0], ["Rh", "1d", 0.5, 0.5, 0.5], ["Rh", "4i", 0, 0.5, 0.2394], ["Sn", "1b", 0, 0, 0.5]], "relaxed_in": "r²SCAN", "starting_structure": "a calculated one from the Alexandria database"}, "ground_state": {"method": "r²SCAN", "program": "dft", "energy_above_hull_meV_per_atom": 65, "magnetic_order": "antiferromagnetic"}, "notes_on_the_results": {"notes": ["Spin–orbit coupling is added to the collinear state by second variation. In r²SCAN the spin moments within atomic spheres are Mn ±3.64; Rh3 ±0.03 and 0.00 μB.", "The easiest direction is b. Spins along a cost 0.075 meV per magnetic atom more, and along c, the hardest, 0.118. The barrier between the first two is K = 0.105 MJ/m³, to within about 0.044 from the k-points and how they are summed. The order has less symmetry than the crystal, and this is for the domain whose spins are reversed by the shortest step along b and kept by that along a.", "In meV per magnetic atom, the energy along a less that along b is made of +0.125 from spin–orbit coupling in second variation with smearing, +0.017 from removing the smearing and −0.066 from the dipolar fields between the atoms (without a sample's shape). Half the change in each element's spin–orbit energy is Mn −0.003, Rh +0.125, Sn −0.002. That splits what two elements cause together equally between them, and would add up to the first part if second order were exact.", "Orbital moments are means over a site's atoms, projected on orthogonalised (Löwdin) atomic orbitals, in second variation, and positive where parallel to the atom's spin.", "The dipolar part is summed over the spin density of the run without spin–orbit coupling. It leaves out each atom's field on itself, taking an atom to be all the points that lie nearest to it.", "In its projected form, r²SCAN sees the spin density only along the direction that is being tested, so a tilt of the spins away from that direction has no exchange field.", "The finest k-mesh has 2,000 points. The directions' energies are summed on it by tetrahedra, which have no smearing but converge more slowly with the k-mesh. The density, the spin and orbital moments and the elements' shares have a Gaussian smearing of 0.1 eV. The PAW data and the cutoff, of 528 eV, are the defaults of the DFT code."]}, "run_times": {"this_property": ["r²SCAN single point (16 atoms, 250 k-points, spin-polarised): 88 s on 8 vCPUs (Intel Xeon).", "NumPy and SciPy, dipolar sum over the spin density: 13 s on 8 vCPUs (Intel Xeon).", "r²SCAN single point with force-theorem magnetic anisotropy, continued from the converged state (16 atoms, 250 k-points, 2,000-point k-mesh for the non-self-consistent bands, spin-polarised): 17 min on 8 vCPUs (Intel Xeon).", "Together these used 2.5 vCPU-hours."]}}